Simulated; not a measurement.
{"film": "amorphous In–Ga–Zn oxide (In:Ga:Zn = 1:2:1)", "defect": "one added O", "series": "Added O atoms in amorphous In–Ga–Zn oxide (In:Ga:Zn = 1:2:1), from site to site", "method": "Plane-wave PAW DFT in our DFT code, at the one k-point (¼, ¼, ¼) and at the film's own fixed lattice. r²SCAN found the structures, with the middle of a smooth cutoff at 330 eV in the searches and then at 540 eV. HSE06, DD-PBE0 and HISS are single points at those structures, at 510 eV. DD-PBE0 has 1/ε∞ = 0.287 of exact exchange, by the film's calculated ε∞, and HISS is a double range-separated hybrid. An even number of electrons was relaxed without spin, and then tested for a lower magnetic state in r²SCAN, but in the hybrids only at a peroxide's saddles with a narrow gap. \"HSE06, relaxed\" is no single point, but has each structure converged again in HSE06. At each charge DFT relaxed starting structures about the site. Where a first round of those gave a form of the wanted sort, with an even number of electrons, a learned potential proposed more. The lowest form of that sort was taken, which needn't be the lowest in the cell. Where hops were searched, it then settled, step by step, into any lower minimum that it reaches with its charge kept, either over less than 0.2 eV or, if that minimum is no hop away, by a way no higher than its lowest hop. The film wasn't annealed about it. At −2 the added O is an oxide ion like the rest, and is taken to be the one that is left over when all O are matched to the perfect film's sites by the least movement. At 0 two O are bonded, as a peroxide. The first starts lay within about 3.5 Å of the chosen O, and were followed wherever they relaxed to. The charge −1, which has one hole within 4.2 Å of the added O, was searched from their forms. A single hole counts as trapped if two atoms have at least 0.45 of its spin in r²SCAN, by Hirshfeld's moments. r²SCAN tends to spread a hole, and to distort the film too little about it. It may find none where a hybrid would, and the hybrids' single points may bind one too weakly. That, or a missed form, would make the correlation energy U too low. So a hole was also relaxed in HSE06 directly, with the metals pushed back from one O near the defect, and the spin set there. It began from r²SCAN's lowest minimum, or from the form with no hole, and r²SCAN's starts may include its result. In \"HSE06, relaxed\", levels and comparisons between sites take the lower of the two forms, unless that hole went over 4.2 Å away. Where it's over 0.1 eV the lower, those comparisons leave out the other methods' values that involve this charge, as a film's means always do. They leave out those values in every method where HSE06's hole didn't stay at the defect, and r²SCAN's lies over 0.2 eV above one that spread or went elsewhere. A formation energy has the Fermi level at the same method's conduction edge, counts O from ½O₂ at rest, and has Kumagai and Oba's correction for a charge's images. A level (q/q′) is the Fermi level at which those charges' lowest forms tie. Unless they say otherwise, levels are counted from the same method's conduction edge in the perfect cell, with its atoms at rest, so a positive one is in the band. The valence edge is that cell's highest filled level, and a level under it means that the holes would rather be in the band. Two charges' forms may lie at different places, and what is calculated from both then includes the energy of that move. The edges are from a 2×2×2 mesh through Γ. Electrons that spread over more than a quarter of the atoms are the band's, and give no value. Atoms' charges and spins, lengths and harmonic wavenumbers are r²SCAN's, the last with all but the defect's own atoms held. A free energy adds the ideal gases, those atoms' modes and an O₂'s spin states, less the chosen O's three modes for each O of the film that those atoms include or replace, and no other change in the film's vibrations or edges. To see whether the glass itself had relaxed, each of r²SCAN's forms was undone and relaxed, which can miss a gain. A form one hop away wasn't, and may include one. It's the end of a hop that was recorded, and others may end lower. In, Ga and Zn count as bonded to O, F or N within 2.65, 2.35 and 2.5 Å, and to Cl within 0.35 more. Two anions are bonded within 2.1 Å, or 2.3 with Cl. A metal's count of O leaves out an added O₂. Its bond to O is broken or made if it passes that length by 0.15 Å on both sides. Coordinates are in Å from the middle of the defect's anions, or from the O that has most of a lone hole, as are a form's distances to the chosen site and to other forms. The film's change leaves out any atom that is added or taken out, with its bonds.", "film's_making": "The film is modelled by 8 cubic, periodic and stoichiometric cells of 171 atoms, with no surface and no hydrogen of their own. A learned potential cooled each from a melt, at 10 K/ps from 1,900 to 700 K, at no pressure. r²SCAN relaxed the cells to zero pressure, though a cube keeps a shear stress of about 1 GPa, and aged them: it put a vacancy (neutral, and +2) or a proton at each O, or a hydride beside each metal atom, relaxed, undid that and relaxed again, and kept any form that was over 0.04 eV lower with no O–O or metal–metal bond. A wider search can still find lower ones. A sputtered or ALD film isn't made so, and its structure may differ.", "known_errors": "At 30 sites of ten such defects in three compositions, r²SCAN's search was repeated with up to twice the starts and other random shakes. Of their 55 forms, 51 kept their energy within 0.05 eV. The other four differed by 0.3 to 0.5 eV (20 to 35% of r²SCAN's mean gap), two each way, so a search can miss a lower form. In cells four times as large, relaxed again in r²SCAN at the lower cutoff and with no new search, 55 formation energies moved by 0.13 eV, and 39 levels by 0.12 (root mean squares; both about 9% of that gap). Those of charged added O, of two holes and of two trapped electrons moved by up to 0.5. At the same structures, 16 r²SCAN levels differed in VASP by 0.04 eV, and 47 formation energies by 0.08 (root mean squares; 3 and 6% of that gap). From each method's conduction edge, 27 two-electron levels of added O, and of N, F or Cl in an O's place, lay on average 0.60 eV higher in r²SCAN than in the RPA with G₀W₀'s edge, and 0.42 higher in HSE06 (20 and 14% of G₀W₀'s gap). DD-PBE0's and HISS's differed from the RPA's by 2 and 4% of it (root mean squares).", "lab_check": "No energy or level of this defect in an amorphous film was compared with a measurement, so those and their trends with composition are unchecked. We found no sound measured energy of a peroxide of In, Ga or Zn. In crystals, the enthalpies of making Li₂O₂, SrO₂ and BaO₂ from their metals' oxides and O₂ were compared with measured ones, at 298 K and with r²SCAN's harmonic modes. HSE06's were too high by 0.29 eV for each added O (a root mean square; 49% of their size), which misses our bar of 0.2 eV, DD-PBE0's by 49%, HISS's by 41% and r²SCAN's by 27%. HSE06's changes between metals were off by 17% of the measured changes, within our bar of 50%. HSE06's gap of amorphous InGaZnO₄ is 21% under measured ones, and DD-PBE0's and HISS's are 8 to 9% over.", "cell": {"atoms": "In18 Ga36 Zn18 O99", "side_Å": 12.88, "film's_density_g/cm³": 5.66}, "site": "cell 2, site 98, an O that was chosen at random, apart from its cell's others", "cell's_gap_eV": {"r²SCAN": 1.57, "HSE06": 2.7, "DD-PBE0": 3.76, "HISS": 3.63, "HSE06, relaxed": 2.75}, "calculated_static_permittivity_in_the_correction": 12.2, "charges": [{"charge": "0", "starting_structures": "48", "it_is": "a peroxide ion", "bonds": ["O–O at 1.472 Å"], "its_anions": [{"atom": "O", "its_metals_(and_how_many_O_each_has)": "Zn at 2.04 Å (4 O), Zn at 2.04 Å (5 O), Zn at 2.05 Å (4 O)", "Bader_charge_e": -0.72}, {"atom": "O", "its_metals_(and_how_many_O_each_has)": "Ga at 2.01 Å (5 O), In at 2.20 Å (5 O)", "Bader_charge_e": -0.68}], "from_the_chosen_site_Å": 2.69, "film's_change": {"furthest_move": "Zn by 0.69 Å", "move_over_0.5_Å": "2 Zn and 2 O", "bonds_broken": "1 In–O, 1 Ga–O and 1 Zn–O", "bonds_made": "1 In–O and 1 Ga–O"}, "atoms_within_3.5_Å_xyz": "O -0.34 0.30 -0.58; O 0.34 -0.30 0.58; Zn -0.09 -0.95 -2.18; Zn -0.08 2.33 -0.58; Ga 2.01 -1.31 0.11; Zn -2.35 -0.06 -0.55; In -0.72 -2.08 1.33; O -2.17 -0.58 1.37; O 1.44 -1.84 -1.57; O -0.26 2.57 1.30; O 2.90 0.28 -0.20; O 1.34 -2.54 1.31; O -1.99 -1.31 -2.10; O 1.24 2.20 -1.97", "its_own_atoms'_wavenumbers_cm⁻¹": [898, 509, 454, 376, 354, 245], "highest_filled_Kohn–Sham_level,_where_it's_over_the_valence_edge_and_lies_at_the_defect,_from_the_conduction_edge_eV": {"r²SCAN": -1.36, "HSE06": -2.53, "DD-PBE0": -3.6, "HSE06, relaxed": -2.47}, "formation_energy_eV": {"r²SCAN": 0.61, "HSE06": 0.79, "DD-PBE0": 0.76, "HISS": 0.67, "HSE06, relaxed": 0.77}, "to_add_for_a_free_energy_eV": {"against": "0.2 bar of O₂"}}, {"charge": "−1", "starting_structures": "9, of which 5 spread the hole over many atoms", "its_anions": [{"atom": "O", "its_metals_(and_how_many_O_each_has)": "Ga at 1.84 Å (4 O), Ga at 1.90 Å (5 O), In at 2.18 Å (5 O)", "Bader_charge_e": -1.19, "spin": 0.17}], "atoms_with_at_least_0.1_of_the_hole's_spin": [{"atom": "O", "its_metals_(and_how_many_O_each_has)": "Zn at 1.90 Å (4 O), Zn at 1.97 Å (4 O), Zn at 2.00 Å (5 O)", "Bader_charge_e": -0.87, "spin": 0.62, "is_the_defect's_own_atom": false}, {"atom": "O", "its_metals_(and_how_many_O_each_has)": "Ga at 1.84 Å (4 O), Ga at 1.90 Å (5 O), In at 2.18 Å (5 O)", "Bader_charge_e": -1.19, "spin": 0.17, "from_the_first_Å": 2.37, "is_the_defect's_own_atom": true}], "from_the_chosen_site_Å": 2.73, "film's_change": {"furthest_move": "Ga by 1.50 Å", "move_over_0.5_Å": "1 Ga, 8 O, 4 Zn and 1 In", "bonds_broken": "1 In–O, 5 Ga–O and 4 Zn–O", "bonds_made": "2 In–O, 2 Ga–O and 4 Zn–O"}, "atoms_within_3.5_Å_xyz": "O 0.00 0.00 0.00; Ga 0.15 0.46 1.78; Ga 1.47 -0.86 -0.85; In -1.24 -1.79 -0.01; O -0.90 1.23 -1.81; O 0.75 -2.41 -0.06; O -2.71 -0.29 -0.08; O 2.34 0.77 -1.41; O 1.68 1.54 1.77; O 0.80 -1.23 -2.56; O 0.98 -0.89 2.66; O -1.41 1.12 2.46; Zn -0.54 -0.11 -3.22; Zn -2.73 0.77 -1.70; O -0.71 3.25 0.29; Zn 2.80 1.87 0.23", "formation_energy_eV": {"r²SCAN": -0.07, "HSE06": 0.17, "DD-PBE0": -0.35, "HISS": -0.53, "HSE06, relaxed": 0.12}, "of_which_the_images'_correction_in_r²SCAN_eV": 0.13, "the_hole_as_it_relaxed_in_HSE06_directly,_with_that_method's_lengths_and_spins": {"its_anions": [{"atom": "O", "its_metals_(and_how_many_O_each_has)": "Ga at 1.84 Å (4 O), Ga at 1.90 Å (5 O), In at 2.17 Å (5 O)", "spin": 0.12}], "atoms_with_at_least_0.1_of_the_hole's_spin": [{"atom": "O", "its_metals_(and_how_many_O_each_has)": "Zn at 1.91 Å (4 O), Zn at 2.01 Å (4 O), Zn at 2.05 Å (5 O)", "spin": 0.75, "is_the_defect's_own_atom": false}, {"atom": "O", "its_metals_(and_how_many_O_each_has)": "Ga at 1.84 Å (4 O), Ga at 1.90 Å (5 O), In at 2.17 Å (5 O)", "spin": 0.12, "from_the_first_Å": 2.39, "is_the_defect's_own_atom": true}], "from_the_chosen_site_Å": 2.72, "from_the_other_charges'_forms_Å": {"0": 1.4, "−2": 4.6}, "film's_change": {"furthest_move": "Ga by 1.50 Å", "move_over_0.5_Å": "1 Ga, 8 O, 3 Zn and 1 In", "bonds_broken": "1 In–O, 5 Ga–O and 4 Zn–O", "bonds_made": "2 In–O, 1 Ga–O and 4 Zn–O"}, "formation_energy_eV": {"HSE06, relaxed": 0.13}}}, {"charge": "−2", "starting_structures": "39", "it_is": "an oxide ion", "its_anions": [{"atom": "O", "its_metals_(and_how_many_O_each_has)": "Ga at 1.87 Å (5 O), Zn at 1.90 Å (4 O), In at 2.06 Å (5 O)", "Bader_charge_e": -1.26}], "from_the_chosen_site_Å": 3.01, "film's_change": {"furthest_move": "O by 1.14 Å", "move_over_0.5_Å": "4 O, 2 Zn and 2 Ga", "bonds_broken": "3 In–O, 2 Ga–O and 5 Zn–O", "bonds_made": "3 In–O, 2 Ga–O and 2 Zn–O"}, "atoms_within_3.5_Å_xyz": "O 0.00 0.00 0.00; Ga 0.98 0.16 -1.59; Zn -1.83 0.50 0.08; In 1.33 0.37 1.53; O -0.41 1.37 -2.24; O 2.18 -1.30 -1.05; O 2.21 1.76 0.11; O -1.62 1.32 1.97; O 0.12 -1.08 2.74; O 0.21 -1.36 -2.63; O -2.95 -0.98 0.97; O -0.55 -3.09 0.86", "its_own_atoms'_wavenumbers_cm⁻¹": [608, 575, 277], "highest_filled_Kohn–Sham_level,_where_it's_over_the_valence_edge_and_lies_at_the_defect,_from_the_conduction_edge_eV": {"r²SCAN": -1.15, "HSE06": -2.28, "DD-PBE0": -3.34, "HISS": -3.23, "HSE06, relaxed": -2.36}, "formation_energy_eV": {"r²SCAN": -1.26, "HSE06": -1.44, "DD-PBE0": -2.39, "HISS": -2.59, "HSE06, relaxed": -1.53}, "of_which_the_images'_correction_in_r²SCAN_eV": 0.38, "to_add_for_a_free_energy_eV": {"against": "0.2 bar of O₂"}}], "between_the_charges'_forms_in_r²SCAN_Å": {"0 and −1": 1.4, "0 and −2": 4.9, "−1 and −2": 4.6}, "levels_from_the_conduction_edge_eV": {"(0/−2)": {"r²SCAN": -0.93, "HSE06": -1.12, "DD-PBE0": -1.58, "HISS": -1.63, "HSE06, relaxed": -1.15}, "(0/−1)": {"r²SCAN": -0.68, "HSE06": -0.62, "DD-PBE0": -1.11, "HISS": -1.2, "HSE06, relaxed": -0.64}, "(−1/−2)": {"r²SCAN": -1.19, "HSE06": -1.61, "DD-PBE0": -2.05, "HISS": -2.06, "HSE06, relaxed": -1.65}}, "those_levels_over_the_valence_edge_eV": {"(0/−2)": {"r²SCAN": 0.63, "HSE06": 1.58, "DD-PBE0": 2.19, "HISS": 2.0, "HSE06, relaxed": 1.61}, "(0/−1)": {"r²SCAN": 0.89, "HSE06": 2.08, "DD-PBE0": 2.66, "HISS": 2.43, "HSE06, relaxed": 2.11}, "(−1/−2)": {"r²SCAN": 0.38, "HSE06": 1.09, "DD-PBE0": 1.72, "HISS": 1.57, "HSE06, relaxed": 1.1}}, "correlation_energy_U,_the_second_electron's_level_less_the_first's_eV": {"r²SCAN": -0.51, "HSE06": -0.98, "DD-PBE0": -0.94, "HISS": -0.86, "HSE06, relaxed": -1.01}, "stablest_of_these_charges_at_the_conduction_edge,_before_any_hop": {"r²SCAN": "−2", "HSE06": "−2", "DD-PBE0": "−2", "HISS": "−2", "HSE06, relaxed": "−2"}, "those_methods_agree_on_it": true, "notes": ["At charge −2, the film doesn't go back once the defect is undone, but in r²SCAN stays 0.15 eV over where it began."], "note_on_the_runs": "A run of rough relaxations has up to four, with the time of all and the steps of the longest.", "run_times": ["rough r²SCAN relaxations of a search, in our DFT code, 40 runs (171 to 172 atoms): 129 to 2,060 s each on 4 vCPUs (AMD EPYC, Intel Xeon).", "relaxations with a learned potential, and not DFT, 2 runs (172 atoms): 6 to 8 s each on one shared H100.", "r²SCAN relaxation and single point, in our DFT code, 5 runs (171 to 172 atoms): 153 to 831 s each on 8 vCPUs (AMD EPYC, AMD EPYC 9755, Intel Xeon).", "single points in HSE06, DD-PBE0, HISS, with the search for lower states, in our DFT code, 4 runs (172 atoms): 39 to 111 s each on one H100.", "HSE06 relaxation and single point, in our DFT code, 5 runs (172 atoms): 25 to 53 s each on one H100.", "r²SCAN force constants by finite differences, in our DFT code, 3 runs (171 to 172 atoms): 163 to 1,140 s each on 8 vCPUs (AMD EPYC, Intel Xeon).", "the molecule O₂ in each method, in our DFT code (2 atoms): 88 s on one H200.", "rough r²SCAN relaxations of a search, in our DFT code (171 atoms): 62 s on 8 vCPUs (AMD EPYC).", "r²SCAN relaxation and single point, in our DFT code (171 atoms): 14 s on one H200.", "single points in HSE06, DD-PBE0, HISS, with the search for lower states, in our DFT code (171 atoms): 55 s on one H200.", "HSE06 relaxation and single point, in our DFT code (171 atoms): 23 s on one H200.", "single points in r²SCAN, HSE06, DD-PBE0, HISS, with the search for lower states, in our DFT code (171 atoms): 134 s on one H200.", "single points in HSE06, with the search for lower states, in our DFT code (171 atoms): 43 s on one H200."]}